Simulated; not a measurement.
{"step": "Mo((CH3)3CN)2* + O* → Mo(CH3C(CH2)(CH3)N)((CH3)3CN)* + OH*", "face": "Mo(321)", "about": "Part of a network of reactions for the thermal atomic layer deposition of Mo on itself. The slab was cut from the crystal at rev-vdW-DF2's lattice (a = 3.149 Å), and is 8.2 Å thick, with its lowest 45% of atoms held. It has narrow (110) terraces, between close-packed steps. In rev-vdW-DF2's tests of this slab with Cl, CO and an adatom, a finer k-mesh than the energies' moved an energy of adsorption by up to 0.02 eV (0.9%), a wider cell (where the site was the same) by 0.010 eV (0.5%), and more held layers by 0.007 eV (0.4%), where the percentages are of those energies' mean size.", "method": "Plane-wave PAW DFT in our DFT code. rev-vdW-DF2 made the structures and vibrations, from starts that learned potentials proposed, and r²SCAN+rVV10, optB88-vdW and RPBE are single points on those structures. optB88-vdW is close kin to rev-vdW-DF2, so their agreement shows little, and RPBE has no dispersion, so it binds large fragments too weakly. A star marks what is adsorbed. Each fragment is alone in its cell on a clean face, where a film that grows is crowded and rough. Energies are electronic, with no zero-point energy unless they say so. The slab is Mo99, with its lowest 45 atoms held, in a cell of 1.67 nm² by 27.5 Å, with a dipole correction. Its k-mesh is 2×2 shifted for structures and 2×2 shifted for energies, which are extrapolated from a Gaussian smearing of 0.2 eV. Each energy had a search for lower electronic states. rev-vdW-DF2's also tested for a magnet, and the other methods have spin only where it found one. Wavenumbers are with the slab held still, so by the reduced mass the stretch of a bond to one of its atoms is too low, by up to about half where that atom is much the lighter. Reactants and products are each at their lowest found, and apart, from runs that aren't among those timed here. Atoms count as bonded within 1.22 times the sum of their covalent radii plus 0.1 Å, and hollows of different stacking aren't told apart.", "search": "The learned potential PET-MAD began 18 scans and 40 guesses with the bonds half made, and refined the lowest, which it also tried at 24 other places. Another learned potential climbed from 32 copies of the lowest tops. DFT tried 2 of the lowest paths, and a lower one may exist. Moves between sites and conformers are taken to be faster than the step. One calculator jumped between all these structures, which is the likely cause of any warning on its trajectory's energy.", "known_errors": ["Against 15 barriers of small molecules on Ru, Rh, Ir and NiAl, derived from measurements (three are those of functionals that match molecular beams, one of them RPBE), the mean absolute error was 0.41 eV (46% of the mean size) in rev-vdW-DF2, 0.50 (55%) in r²SCAN+rVV10, 0.35 (39%) in optB88-vdW and 0.16 (18%) in RPBE. On average rev-vdW-DF2 put the 7 from the gas 0.56 eV (77%) too low, the 5 splittings on the surface 0.29 eV (31%) too low and the 3 recombinations 0.28 eV (22%) too high. In rev-vdW-DF2, 29 differences between them of over 0.2 eV (0.87 on average) were 58% off, and 86% had the right sign. So rev-vdW-DF2 missed our pass mark (0.2 eV and 25%, with differences under 50% off and 85% right in sign). RPBE met it. Trends between faces are barely tested. No measured case had a halogen, a precursor or a large ligand, or was on Mo or a silicide.", "In all 26 whole reactions that were checked against tabulated enthalpies (of metal halides, carbonyls and RuO₄), all four methods put the way from the gaseous precursor to the film too far uphill, by a mean 1.6 to 1.9 eV a molecule (47% to 57% of the mean size). Their spread doesn't show this error, and how it's shared among the steps is unknown.", "A random 162 steps were searched again on PET-MAD alone, about three times as hard and from another seed. In rev-vdW-DF2 its top was over 0.1 eV lower (about 14% of a typical barrier) in 24, and that much higher in 11. Only 10 of the lower ones were converged saddles that lead to the products, and those were at most 0.5 eV lower.", "As a test of the program alone, VASP made r²SCAN+rVV10 single points on the same structures for 1099 steps of smaller fragments without spin. Its barriers differed from our DFT code's by a mean 0.004 eV (0.6% of their mean size), and by at most 0.03."], "outcome": "The top is a saddle that was converged on DFT's forces, with a negative curvature along its mode. DFT relaxations from its two sides gave the structures before and after it. Those could stop at 0.05 eV/Å, so either may be a shelf and no true minimum.", "top_above_the_reactants_eV": {"rev-vdW-DF2": 1.15, "r²SCAN+rVV10": 1.19, "optB88-vdW": 1.23, "RPBE": 1.1, "range": "0.13 eV, 11% of their mean size (0.08 eV without RPBE)"}, "reaction_energy_eV": {"rev-vdW-DF2": -0.23, "r²SCAN+rVV10": -0.27, "optB88-vdW": -0.18, "RPBE": -0.33, "range": "0.15 eV, 59% of their mean size (0.09 eV without RPBE)", "signs": "agree"}, "rates": {"about": "By transition-state theory, at kT/h over the highest in free energy of the top and the two sides, with no tunnelling, diffusion or count of equivalent paths. Where two fragments meet, a constant is per site, and is to be multiplied by both coverages. The adsorbate's atoms vibrate harmonically on a rigid slab, with imaginary modes and those under 50 cm⁻¹ raised to that, which understates the entropy of what is loosely bound.", "°C": [200, 300, 400], "forward": {"rev-vdW-DF2_zero_point_change_to_the_top_eV": -0.15, "rev-vdW-DF2_prefactor_over_the_top_at_300_°C_per_s": "3.4e+12", "log10_rate_constant_per_s": {"rev-vdW-DF2": [1.9, 3.8, 5.1], "r²SCAN+rVV10": [1.5, 3.4, 4.8], "optB88-vdW": [1.0, 3.1, 4.5], "RPBE": [2.3, 4.1, 5.4], "range": [1.3, 1.0, 0.9], "range_without_RPBE": [0.9, 0.7, 0.6]}}, "backward": {"rev-vdW-DF2_zero_point_change_to_the_top_eV": -0.11, "rev-vdW-DF2_prefactor_over_the_top_at_300_°C_per_s": "3.3e+12", "log10_rate_constant_per_s": {"rev-vdW-DF2": [-1.0, 1.4, 3.0], "r²SCAN+rVV10": [-1.8, 0.7, 2.4], "optB88-vdW": [-1.3, 1.1, 2.8], "RPBE": [-1.6, 0.9, 2.6], "range": [0.8, 0.7, 0.6], "range_without_RPBE": [0.8, 0.7, 0.6]}}}, "in_rev-vdW-DF2": {"apart": {"Mo((CH3)3CN)2*": "Mo to 6 Mo; N to 2 Mo (×2)", "O*": "O to 3 Mo", "Mo(CH3C(CH2)(CH3)N)((CH3)3CN)*": "Mo to 6 Mo; C to 2 Mo; H to 1 Mo; N to 3 Mo; N to 2 Mo", "OH*": "O to 2 Mo"}, "along_the_path": {"before": {"eV_against_the_top_on_the_structures_mesh": -1.14, "parting_C16–H19_Å": 1.1, "forming_H19–O30_Å": 2.65, "bonded": "Mo to 6 Mo; N to 2 Mo (×2); O to 2 Mo"}, "top": {"eV_against_the_top_on_the_structures_mesh": 0.0, "parting_C16–H19_Å": 1.48, "forming_H19–O30_Å": 1.27, "bonded": "Mo to 6 Mo; N to 2 Mo (×2); C to 2 Mo; H to 1 Mo (×2); O to 2 Mo"}, "after": {"eV_against_the_top_on_the_structures_mesh": -1.14, "parting_C16–H19_Å": 3.08, "forming_H19–O30_Å": 0.97, "bonded": "Mo to 6 Mo; N to 2 Mo (×2); C to 2 Mo; H to 1 Mo; O to 2 Mo"}}, "at_the_top": {"bonds_to_the_slab_Å": {"Mo1–Mo(s)": [2.42, 2.76, 2.83, 2.98, 2.98, 3.06], "N15–Mo(s)": [2.09, 2.11], "C16–Mo(s)": [2.41, 2.62], "H17–Mo(s)": [2.11], "H19–Mo(s)": [1.91], "N29–Mo(s)": [2.13, 2.19], "O30–Mo(s)": [1.98, 2.08]}, "own_bonds_Å": {"C2–C6": 1.53, "C6–C7": 1.53, "C6–C11": 1.54, "Mo1–N15": 2.07, "C6–N15": 1.5, "C16–C20": 1.55, "C20–C21": 1.54, "C20–C25": 1.54, "Mo1–N29": 2.04, "C20–N29": 1.5}, "bader_charge_e": -2.31, "bader_charges_e": {"Mo1": 0.64, "C2": 0.01, "C6": 0.34, "C7": 0.02, "C11": 0.01, "N15": -1.25, "C16": -0.39, "C20": 0.33, "C21": 0.01, "C25": 0.01, "N29": -1.24, "O30": -1.07}, "work_function_eV": {"clean": 4.46, "with_it": 3.81}, "d_band_centre_of_the_bonded_atoms_when_clean_eV": -0.18, "largest_move_of_a_slab_atom_Å": 0.16, "wavenumbers_cm-1": "1450i 56 66 69 95 116 134 150 173 179 194 196 211 219 225 228 242 246 267 277 292 348 366 376 381 387 440 489 511 520 521 534 556 573 710 749 762 870 884 893 896 899 907 909 925 960 991 1006 1007 1099 1149 1152 1167 1182 1198 1202 1337 1339 1341 1358 1370 1407 1412 1413 1414 1419 1424 1431 1437 1439 1441 1447 1684 2541 2854 2902 2907 2911 2922 2928 2971 2974 2980 2986 2993 2995 3000 3004 3005 3012", "structure_Å": "Mo1 0.00 0.00 0.80; C2 2.22 -3.16 3.04; H3 2.40 -3.46 4.08; H4 1.98 -4.06 2.45; H5 3.16 -2.74 2.63; C6 1.08 -2.14 2.97; C7 1.47 -0.90 3.79; H8 2.36 -0.41 3.37; H9 1.69 -1.18 4.83; H10 0.65 -0.16 3.81; C11 -0.20 -2.77 3.53; H12 -0.46 -3.67 2.94; H13 -0.05 -3.08 4.57; H14 -1.05 -2.08 3.48; N15 0.86 -1.73 1.55; C16 -3.04 2.96 2.12; H17 -2.70 4.03 1.96; H18 -3.45 3.14 3.14; H19 -4.40 2.40 1.99; C20 -1.83 1.99 2.29; C21 -2.35 0.70 2.95; H22 -3.13 0.23 2.33; H23 -1.52 -0.03 3.07; H24 -2.76 0.90 3.95; C25 -0.76 2.64 3.18; H26 -1.17 2.88 4.18; H27 -0.38 3.56 2.72; H28 0.10 1.96 3.31; N29 -1.22 1.63 0.97; O30 -5.57 2.05 1.65; Mo(s) -0.31 -0.68 -1.50; Mo(s) 2.06 0.71 -1.34; Mo(s) -2.39 0.98 -0.69; Mo(s) 0.08 2.36 -0.62; Mo(s) -0.15 -2.89 0.10; Mo(s) 2.31 -1.46 0.06; Mo(s) -4.32 2.65 0.10; Mo(s) -1.91 4.01 0.00; Mo(s) -6.63 1.29 0.15"}}, "notes": ["Whatever has over nine atoms other than H is in a wider cell than the rest. Each energy is taken against its own cell's clean slab."], "run_times": ["a search for a fragment's poses with the learned potential PET-MAD (128 atoms): 1,039 s on 16 vCPUs (AMD EPYC).", "a search for a step's saddles with the learned potential PET-MAD (129 atoms): 2,494 s on 16 vCPUs (AMD EPYC).", "rev-vdW-DF2 search for a saddle and its ends in our DFT code, with the learned potential PET-MAD choosing the steps (129 atoms): 2,042 s on 16 vCPUs (AMD EPYC).", "rev-vdW-DF2 relaxation of a slab in our DFT code (99 atoms): 82 s on 16 vCPUs (AMD EPYC).", "rev-vdW-DF2 single point on a slab in our DFT code, with a search for lower electronic states, 3 runs (99 to 129 atoms): 55 to 866 s each on 16 vCPUs (AMD EPYC).", "r²SCAN+rVV10 single point on a slab in our DFT code, with a search for lower electronic states, 2 runs (99 to 129 atoms): 239 to 482 s each on 16 vCPUs (AMD EPYC, Intel Xeon).", "optB88-vdW single point on a slab in our DFT code, with a search for lower electronic states, 2 runs (99 to 129 atoms): 73 to 105 s each on 16 vCPUs (AMD EPYC).", "RPBE single point on a slab in our DFT code, with a search for lower electronic states, 2 runs (99 to 129 atoms): 40 to 90 s each on 16 vCPUs (AMD EPYC).", "searches for saddles and their ends with a learned potential, and not DFT (129 atoms): 37 s on one shared H100.", "rev-vdW-DF2 force constants of an adsorbate by finite differences in our DFT code, 5 runs (129 atoms): 1,635 to 4,255 s each on 16 vCPUs (AMD EPYC, Intel Xeon)."]}